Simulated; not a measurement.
{"formula": "Mg2Si", "space_group": "Fm-3m", "property": "relaxed structure and ground state", "method": {"name": "BEEF-vdW", "program": "VASP 6.6.1", "in_general": "The crystal is relaxed with density functional theory in VASP, a plane-wave PAW code, using BEEF-vdW, a nonlocal van der Waals functional that was trained on molecules, solids and surfaces, with spin. DFT starts from a learned potential's guess (PET-MAD or PET-OMat) where that lies near the starting structure, and from the starting structure too where the guess goes far. A few collinear magnetic orders are tried wherever a moment survives, and the relaxation keeps the starting symmetry unless such an order lowers it. All this is at 0 K, for perfectly ordered crystals, without zero-point energy, spin–orbit coupling or a Hubbard U. VASP gives the energies, forces and stresses, and our own optimiser moves the atoms and the cell, with the stress corrected for the finite cutoff."}, "values": {"volume_Å3_per_atom": 21.51, "density_g_per_cm3": 1.97, "formation_energy_eV_per_atom": -0.134, "band_gap_eV": 0.39, "least_direct_gap_eV": 2.01, "magnetic_order": "none"}, "structure": {"cell": {"a": 6.367}, "sites": [["Mg", "8c", 0.25, 0.25, 0.25], ["Si", "4a", 0, 0, 0]], "relaxed_in": "BEEF-vdW", "starting_structure": "a measured one from the Crystallography Open Database", "before_relaxation": {"space_group": "Fm-3m", "cell": {"a": 6.35}, "sites": [["Mg", "8c", 0.25, 0.25, 0.25], ["Si", "4a", 0, 0, 0]]}}, "measured": ["Measured at an unlisted temperature: a = 6.350 Å (Zeitschrift für Metallkunde 66, 605, 1975; COD 1537740). The relaxed volume is 0.8% larger."], "notes_on_the_results": {"notes": ["Relaxed Mg₂Si: space group Fm-3m, 3 atoms in the primitive cell, 21.51 Å³ per atom, 1.97 g/cm³", "Neighbours: Mg has 4 Si at 2.76 Å and 6 Mg at 3.18 Å. Si has 8 Mg at 2.76 Å [cube].", "Formation energy: −0.134 eV per atom, from hcp Mg (space group P6_3/mmc) and Si (space group Fd-3m).", "Magnetism: no moments survive from a start with parallel spins.", "Band gap (BEEF-vdW): 0.39 eV, indirect, from Γ to X. The least direct gap is 2.01 eV, at Γ."]}, "run_times": {"this_calculation": ["VASP, BEEF-vdW single point, 2 runs (3 atoms): 11 s (4×4×4 k-mesh, spin-polarised, light settings) and 14 s (7×7×7 k-mesh) on 16 vCPUs (AMD EPYC).", "The learned potential PET-OMat, finite-difference Hessian to precondition DFT's relaxation (3 atoms): 10 s on 4 vCPUs (AMD EPYC).", "VASP, BEEF-vdW relaxation (3 atoms, 5×5×5 k-mesh, 3 steps): 28 s on 16 vCPUs (Intel Xeon).", "VASP, BEEF-vdW single point with band energies (3 atoms, 7×7×7 k-mesh, bands at 122 k-points): 44 s on 16 vCPUs (AMD EPYC).", "Together these used 27 vCPU-minutes."]}}